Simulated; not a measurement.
{"formula": "Fr2V3O8", "space_group": "P4bm", "property": "magnetic ordering temperature, exchange couplings and magnons", "method": {"name": "r²SCAN+U (U = 1 eV on V) fit to collinear orders' energies, with a classical Monte Carlo", "program": "The DFT code and UppASD 6.0.2", "known_error": "On oxides and fluorides with a U it was mostly too low, and came within a quarter of the measured ordering temperature for 7 of 9 in our first test but only 1 of 11 in a second, where it gave 0.1 to 2 times the measured one, and it was far too high for a ferromagnetic iodide."}, "notes": ["These values belong to the calculated collinear order, which may well not be the real one, and another order would have others.", "The couplings are from the energies of collinear orders, with the relaxed crystal held. 13 runs were made, in cells of up to 52 atoms. The k-meshes have 12 to 24 points.", "The Curie–Weiss temperature is much rougher than an ordering temperature, and can have the wrong sign where couplings compete.", "A coupling's neighbours are the number of such pairs that an atom of its first site has, on average.", "With the same couplings, quantum spins S would have mean-field and Curie–Weiss temperatures (S + 1)/S times as large as these classical ones.", "With a U the couplings and magnons may still be too strong. Classical spins order too low, which can hide that in the temperature.", "An element's sites are numbered as they come in the structure.", "The values leave out spin–orbit coupling.", "The remaining notes are on the crystal's structure and ground state.", "Nearly all the compounds of Fr from which the hull is built are copies of like elements' compounds, so a missing competing phase is likelier than usual.", "r²SCAN+U can choose the wrong magnetic order, or give one to a crystal that really has none.", "A U can give moments to a compound with one d electron that really has none, as it does the metal SrVO₃, and VO₂, whose ions really pair."], "caution": "The crystal's structure or ground state is in some doubt; see the notes after the results.", "structure": {"cell": {"a": 8.926, "c": 6.294}, "sites": [["Fr", "4c", 0.1719, 0.6719, 0], ["V", "2a", 0, 0, 0.477], ["V", "4c", 0.3668, 0.8668, 0.4783], ["O", "2a", 0, 0, 0.7317], ["O", "2b", 0.5, 0, 0.3743], ["O", "4c", 0.3713, 0.8713, 0.7372], ["O", "8d", 0.0837, 0.1932, 0.3836]], "relaxed_in": "r²SCAN+U (U = 1 eV on V)", "starting_structure": "a guess, made by putting other elements into another crystal's structure, with its cell estimated from like compounds, by learned potentials and a fit to DFT's volumes"}, "values": {"curie_temperature_K": 0.79, "mean_field_temperature_K": 1.4, "curie_weiss_temperature_K": 1.4, "model_keeps_the_order": true, "magnon_bandwidth_meV": 1.5, "spin_wave_stiffness_meV_Å2": 2.4, "exchange_stiffness_pJ_per_m": 0.0, "mean_spins_with_what_they_induce_μB": {"V1": 1.0}, "chief_couplings": [{"pair": "V1–V1", "distance_Å": 6.29, "neighbours": 2, "J_meV": 0.0}, {"pair": "V1–V1", "distance_Å": 6.31, "neighbours": 4, "J_meV": 0.09}, {"pair": "V1–V1", "distance_Å": 8.91, "neighbours": 8, "J_meV": 0.0}]}, "ground_state": {"method": "r²SCAN+U", "program": "dft", "energy_above_hull_meV_per_atom": 0, "magnetic_order": "ferromagnetic", "kind_of_order_is_decided_in_this_method": false}, "notes_on_the_results": {"notes": ["They are fitted to E = −Σ J e·e over pairs of unit vectors, so a positive J favours parallel spins. There are 4 couplings, out to 8.9 Å, which take in those of longer bonds. Of the couplings, 1 is too small to tell from none, and taken as none. The fit misses the energies by 0.00 meV per spin, where those energies span 0.38 meV per spin.", "All of one atom's couplings add up to: V1 +0.37 meV.", "In the model this order is stable against every small turn, so no spiral, canting or other order lies lower.", "The magnons are from linear spin-wave theory without anisotropy. Their stiffness is the geometric mean of three principal values that run from 0.25 to 7.5 meV Å².", "The remaining notes are on the crystal's structure and ground state.", "The magnetic order is undecided, since the lowest states are too close to rank with confidence."]}, "run_times": {"this_property": ["r²SCAN+U single point, 2 runs (26 atoms, 24 k-points, spin-polarised): 2.6 to 2.8 min each on 4 vCPUs (Intel Xeon).", "r²SCAN+U single point, 11 runs (52 atoms, spin-polarised): from 1.8 min to 8.3 min (both of those: 12 k-points) on 16 vCPUs (Intel Xeon), summing to 40 min.", "UppASD, classical Heisenberg Monte Carlo temperature scan with the model's ground state and spin waves (2 spins and 14 couplings per cell, supercells of some thousands of spins): 24 s on 16 vCPUs (Intel Xeon).", "Together these used 11 vCPU-hours."]}}